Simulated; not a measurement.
{"compound": "Co(C19H29Si)", "formula": "C19H29CoSi", "g_per_mol": 344.5, "ligands_with_charges_guessed_from_their_bond_lengths": {"C19H29Si": "CC1=C(C)C(C[Si]([c-]2cccc2)(C(C)C)C(C)C)=C1C, bound by 9 C"}, "crystal": "The start is a measured structure (at 150 K, Chadha et al., 2007, doi:10.1021/om700900e; COD 4074070). As it's used here, it's in P2_1/c and is made of molecules, with 4 C19H29CoSi in a primitive cell.", "method": "Plane-wave PAW DFT in VASP 6.6.1, at 520 eV, without spin–orbit coupling. rev-vdW-DF2 relaxed the crystal, with its cell and in its starting symmetry unless a mode at Γ proved clearly unstable, and the free molecule. r²SCAN-D4, r²SCAN+rVV10 and, in all but the dearest crystals, PBE0-D4 are single points on those structures. The compound is taken to stay this crystal and to evaporate whole: melting, other crystal forms, the loss of a ligand and decomposition weren't calculated, so a value doesn't show that it can be sublimed. Each molecule is in a cube that keeps it over 9 Å from its images, with a dipole correction. The crystal's k-mesh is 2×2×1 for its energies, in a primitive cell of 8.2×12.8×17.3 Å, and repeats over at least 10.5 Å for its relaxation. PBE0's exact exchange is cut off at 7 Å in both phases. No larger or smaller molecule was tried in the vapour. Its vibrations weren't calculated, so it has no vapour pressure, and the crystal's stability is untested.", "known_errors": ["In a check against measurements, rev-vdW-DF2 met our marks for enthalpies and temperatures, but missed our mark for changes between like compounds. They're mostly halides, carbonyls, cyclopentadienyls and β-diketonates, with no amide or alkoxide. Some vibrations, single points and gases' shapes were redone after its first scores.", "On 69 measured crystals the enthalpy's mean error was 13% in rev-vdW-DF2, 13% in r²SCAN-D4, 19% in r²SCAN+rVV10 and 11% in PBE0-D4, with biases of +8%, +3%, +17% and +3%. Part of that is the measurements', as two of one compound differ by 13% on average, in the 39 that have several. In rev-vdW-DF2 the change between 92 like pairs was off by 14 kJ/mol (81% of its mean size), with the right sign in 40 of the 53 changes of 10 kJ/mol or more.", "On 29, the kelvins at which a measured pressure is reached were off by 8%, 12%, 8% and 12%, in that order of methods, and the pressures by a mean 1.0, 1.6, 1.0 and 1.7 powers of ten. For the 16 metal-organics, hypothetical packings included, log10 of the calculated pressure over the measured one averaged +1.2, +1.9, +0.1 and +2.4, and 9 M(acac)3's entropies of sublimation were 12 to 20% too high, which r²SCAN+rVV10's high enthalpies offset.", "Hypothetical packings were off by 24% in 25 enthalpies and 15% in 6 temperatures, in rev-vdW-DF2. The worst temperature, ZrBr4's, was off by -44%.", "A second DFT program, our DFT code, repeated 44 early crystals' static energies on the same structures. It differed by a mean 1.5% in r²SCAN+rVV10, but was always lower in rev-vdW-DF2: by 4 to 7% for compounds with carbon, and by up to 18% for halides.", "In small crystals, 680 eV (six tested) or finer grids (five) moved the static energies by 0.6% at most. Another 3 Å on the least vacuum and the mesh's least repeat (eleven) moved them by up to 0.3%, or 2% in SbI3. A larger cell for the vibrations moved six crystals' entropies by up to 1.6%, and their lowest optical modes by up to 7%, but in 39 whose first cell had forces of over 0.04 eV/Å it moved the entropy by up to 6%, and in 17 of those a low mode by 10 to 58%. ", "For a random 30 early molecules of over 35 atoms, a longer search of the gas's shapes, from another seed, gained at most 0.6 kJ/mol (0.3% of the static energy). "], "spin": {"net_unpaired_electrons": "0", "about": "No other spin of the crystal's own molecule was calculated."}, "sublimation": [{"change": "Co(C19H29Si), crystal → Co(C19H29Si), gas", "static_energy_kJ_per_mol": {"rev-vdW-DF2": 118.9, "r²SCAN-D4": 105.0, "r²SCAN+rVV10": 122.0, "PBE0-D4": 100.9, "range": "21.1 kJ/mol, 19% of their mean size"}, "enthalpy_at_298_K_kJ_per_mol_guessed_as_2RT_less": {"rev-vdW-DF2": 114.0, "r²SCAN-D4": 100.0, "r²SCAN+rVV10": 117.1, "PBE0-D4": 96.0, "range": "21.1 kJ/mol, 20% of their mean size"}}], "parts_of_the_first_static_energy_kJ_per_mol": {"parting_the_rigid_molecules_in_rev-vdW-DF2": 121.5, "their_relaxing_in_the_gas_in_rev-vdW-DF2": -2.6, "the_D4_term_of_r²SCAN-D4": 73.7, "the_D4_term_of_PBE0-D4": 116.2}, "in_rev-vdW-DF2": {"mean_bonds_Å": {"measured": {"Co–C": 2.023}, "relaxed_crystal": {"Co–C": 2.013}, "gas": {"Co–C": 2.011}}, "crystal": {"density_g_per_cm3": 1.29, "short_contacts_between_molecules_Å": {"C···H": 2.66, "H···H": 2.15, "C···C": 3.55}, "space_group": "P2_1/c", "hall_symbol": "-P 2ybc", "cell_Å_and_degrees": [12.821, 17.312, 8.227, 90.0, 103.854, 90.0], "fractional_sites": "Co 0.2686 0.1145 0.8205; Si 0.1987 0.9490 0.7001; C 0.3430 0.8603 0.5505; C 0.1737 0.9133 0.3565; C 0.0299 0.8970 0.8477; C 0.1322 0.7935 0.7371; C 0.4613 0.2203 0.9965; C 0.4793 0.0675 0.7169; C 0.3129 0.0993 0.2082; C 0.3071 0.9499 0.9069; C 0.2612 0.9267 0.5175; C 0.0891 0.8766 0.7115; C 0.1755 0.1846 0.6359; C 0.1268 0.1766 0.7746; C 0.1884 0.1088 0.5739; C 0.1100 0.0958 0.7976; C 0.4111 0.1427 0.9628; C 0.4179 0.0792 0.8472; C 0.3501 0.0928 0.0510; C 0.3561 0.0292 0.9350; C 0.1488 0.0520 0.6740; H 0.3082 0.8061 0.5842; H 0.4136 0.8740 0.6527; H 0.3722 0.8483 0.4373; H 0.2098 0.9043 0.2484; H 0.1179 0.9626 0.3276; H 0.1249 0.8618 0.3657; H 0.0841 0.8946 0.9742; H 0.9644 0.8552 0.8466; H 0.9938 0.9551 0.8301; H 0.2013 0.7889 0.8468; H 0.1581 0.7713 0.6275; H 0.0696 0.7540 0.7597; H 0.4105 0.2590 0.0515; H 0.4724 0.2473 0.8805; H 0.5412 0.2175 0.0852; H 0.4729 0.1183 0.6343; H 0.4501 0.0168 0.6382; H 0.5654 0.0580 0.7744; H 0.2416 0.0629 0.2031; H 0.2918 0.1594 0.2317; H 0.3762 0.0805 0.3179; H 0.2673 0.9371 0.0094; H 0.3689 0.9048 0.9128; H 0.3052 0.9797 0.4988; H 0.0298 0.8799 0.5890; H 0.1991 0.2384 0.5864; H 0.1049 0.2236 0.8480; H 0.2259 0.0960 0.4715; H 0.0768 0.0715 0.8966"}, "gas": {"Co(C19H29Si)": {"search": "The learned potential OrbMol-v2 relaxed 24 shaken starts, with any groups turned, and no other isomer tried. DFT relaxed the shape that it has in the crystal's start, and the potential's lowest. They ended within 0.3 kJ/mol.", "ligand_atoms_at_bonding_distance": "Co has 9 C", "dipole_D": 1.16, "structure_Å": "Co -0.568 1.165 -0.573; Si 0.753 -1.094 1.069; C -0.696 -3.615 1.261; C -0.589 -2.165 3.337; C 3.487 -0.389 1.561; C 2.939 -2.851 1.657; C -2.129 1.878 -3.219; C -2.648 -1.057 -1.336; C 1.393 1.451 -2.966; C 0.932 -1.365 -0.825; C -0.634 -2.179 1.800; C 2.419 -1.431 1.930; C -1.357 2.433 0.879; C -0.077 2.898 0.440; C -1.195 1.100 1.373; C 0.873 1.847 0.670; C -1.239 0.989 -2.426; C -1.448 -0.232 -1.640; C 0.212 0.800 -2.341; C 0.010 -0.422 -1.550; C 0.193 0.703 1.242; H 0.206 -4.191 1.521; H -0.801 -3.643 0.165; H -1.558 -4.155 1.690; H -1.476 -2.667 3.762; H -0.559 -1.140 3.741; H 0.299 -2.698 3.715; H 3.688 -0.380 0.475; H 4.443 -0.619 2.062; H 3.190 0.627 1.859; H 3.093 -3.022 0.578; H 2.249 -3.628 2.020; H 3.911 -3.015 2.153; H -1.690 2.882 -3.330; H -3.111 1.992 -2.735; H -2.302 1.476 -4.235; H -3.529 -0.421 -1.155; H -2.498 -1.690 -0.448; H -2.892 -1.728 -2.181; H 2.302 1.294 -2.364; H 1.240 2.537 -3.069; H 1.588 1.044 -3.975; H 1.973 -1.125 -1.109; H 0.768 -2.416 -1.126; H -1.571 -1.676 1.493; H 2.222 -1.335 3.016; H -2.289 2.994 0.849; H 0.142 3.878 0.022; H -2.002 0.472 1.746; H 1.928 1.892 0.402"}}}, "run_times": ["r²SCAN single point on a molecule, to choose its spin, in VASP (50 atoms): 57 s on 16 vCPUs (AMD EPYC).", "rev-vdW-DF2 relaxation of a crystal and its cell in VASP (200 atoms): 3,061 s on 16 vCPUs (AMD EPYC).", "single points on a crystal, up to r²SCAN+rVV10, in VASP (200 atoms): 1,451 s on 16 vCPUs (AMD EPYC).", "single points on a crystal, up to PBE0, in VASP (200 atoms): 7,718 s on 32 vCPUs (AMD EPYC).", "rev-vdW-DF2 single point on a molecule in its crystal's shape, in VASP (50 atoms): 163 s on 16 vCPUs (AMD EPYC).", "a search of a molecule's shapes, with the learned potential OrbMol-v2 (50 atoms): 153 s on 8 vCPUs (AMD EPYC).", "rev-vdW-DF2 relaxation of a molecule in VASP, 2 runs (50 atoms): 888 to 902 s each on 16 vCPUs (AMD EPYC).", "single points on a molecule, up to r²SCAN+rVV10, in VASP (50 atoms): 1,159 s on 16 vCPUs (Intel Xeon).", "single points on a molecule, up to PBE0, in VASP (50 atoms): 460 s on 16 vCPUs (AMD EPYC)."]}